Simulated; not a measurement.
{"formula": "K3HBr2", "space_group": "P-3m1", "property": "orbital make-up of the electronic states", "method": {"name": "r²SCAN+rVV10, with Löwdin's projections of the states", "program": "our DFT code", "known_error": "In our tests on 61 crystals, our DFT code and VASP agreed within 0.05 eV on a centre and 1 point on a share nine times in ten, but another choice of orbitals often changes a share by 10 to 60% of itself, and typically moves a centre by 0.1 eV, or by 0.3 for an early metal's d and 0.7 for a metal's p."}, "notes": ["Our DFT code projects the states on free atoms' orbitals, made orthogonal by Löwdin's method, and our own script averages over energy, so counts and shares are approximate.", "A shell's centre is the mean energy of the middle 80% of its filled states, over all its element's atoms, and its marks are the means around their 10% and 90% points. Its count includes its share of the bonds, so a formally empty shell has one too.", "Energies are from the valence-band top, and states are counted down to −12 eV, or −17 for K 3p and Br 4p. A shell may have gaps between its marks, so its centre is a mean and needn't be a level. Weight in a distant band can pull a mark far out, and the centre too.", "The shares of the highest filled and the lowest empty state are means over any states that are degenerate with them. Those within 0.3 eV can differ, since a flatter band nearby can outweigh that state.", "These states are calculated without spin–orbit coupling, which would split Br 4p.", "The remaining notes are on the crystal's structure and ground state.", "The gap in r²SCAN+rVV10 is typically 20 to 30% too narrow, by our tests."], "caution": "Some of these results are doubtful; see the notes after them.", "structure": {"cell": {"a": 4.429, "c": 10.943}, "sites": [["K", "1a", 0, 0, 0], ["K", "2d", "1/3", "2/3", 0.3615], ["H", "1b", 0, 0, 0.5], ["Br", "2d", "1/3", "2/3", 0.8194]], "relaxed_in": "r²SCAN+rVV10", "starting_structure": "a calculated one from the Open Quantum Materials Database"}, "values": {"filled_shells": {"K 3p": {"electrons_per_atom": 6.0, "centre_eV": -12.82, "lower_mark_eV": -13.0, "upper_mark_eV": -12.6}, "H 1s": {"electrons_per_atom": 1.6, "centre_eV": -0.15, "lower_mark_eV": -0.4, "upper_mark_eV": 0.0}, "Br 4p": {"electrons_per_atom": 5.8, "centre_eV": -1.89, "lower_mark_eV": -2.3, "upper_mark_eV": -1.5}}, "shares_within_0.3_eV_of_the_valence_band_top_percent": {"H 1s": 83, "Br 4p": 3, "the rest": 14}, "shares_within_0.3_eV_of_the_conduction_band_bottom_percent": {"Br 4p": 2, "H 1s": 1, "the rest": 98}, "shares_of_the_highest_filled_state_percent": {"H 1s": 95, "the rest": 5}, "shares_of_the_lowest_empty_state_percent": {"the rest": 100}}, "ground_state": {"method": "r²SCAN+rVV10", "program": "our DFT code", "energy_above_hull_meV_per_atom": 24, "magnetic_order": "none"}, "notes_on_the_results": {"notes": ["The highest energy at which K 3p holds most of the states is −12.46 eV, and the next band begins 9.90 eV above that.", "The rest of the states lies in shells that aren't named, such as most elements' outer s, or in no orbital, as between the atoms. At the conduction-band bottom it is so large that the named shells are a poor description. Most metals' empty p shells aren't projected on, so their neighbours' counts and shares take in part of that weight."]}, "run_times": {"this_property": ["Our DFT code, r²SCAN+rVV10 single point with density of states (6 atoms, 147 k-points, 1,125-point k-mesh for the density of states): 11 s on 16 vCPUs (Intel Xeon)."]}}